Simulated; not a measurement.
{"molecule": "Se(iPr)Cl", "what": "The cross section and rate for the ionisation of chloro(isopropyl)selenium by electrons, with its polarisability, in the gas", "formula": "C3H7ClSe", "ligands": {"iPr": "isopropyl"}, "about": "Each species is calculated as one molecule in vacuum, in its lowest form found. Molecules are chosen to fill series, and some have never been made.", "series": ["The ions of M(iPr)Cl, in the gas", "The ions of SeClX, in the gas", "The ions of Se(iPr)X, in the gas", "The ions of Se(iPr)₂₋ₙClₙ, in the gas"], "method": {"structure": "The lowest form found of the neutral, a singlet, from starts that the learned potential OrbMol-v2 proposed. It was relaxed in ωB97X-D3(BJ), in PySCF.", "cross_section": "The binary-encounter-Bethe (BEB) model of Kim and Rudd (Phys. Rev. A 50, 3954), a formula with no fitted constant, on the binding and kinetic energies of Hartree–Fock orbitals from PySCF 2.15.1. Those are in def2-TZVP. The level with the largest share (95%) of the orbital that ωB97X-D3(BJ)'s ion lacks is moved to ωB97M-V's vertical ionisation energy, as is any that lies above that, and the others keep Hartree–Fock's energies, which are often too deep. The rates depend strongly on those levels, so they're rougher than the peak. It's the total over all the ions that a collision gives, but leaves out excitation followed by autoionisation. Orbitals of like energies are listed together. Atoms beyond Ne have that basis uncontracted, and SBKJC core potentials, after Huo and Kim (Chem. Phys. Lett. 319, 576). Ionisation from those cores is left out.", "on_G₀W₀'s_levels": "The same sum, on ωB97X-D3(BJ)'s orbitals in that basis, with their binding energies from PySCF's G₀W₀ (density-fitted, by analytic continuation), and with no level moved. Each estimates a band of the photoelectron spectrum, without spin–orbit coupling, though beyond about 20 eV a real band often breaks up into satellites. Levels that DFT puts deeper than 40 eV only keep DFT's energies, and are marked so. A level's make-up is Löwdin's, in the free atoms' orbitals.", "dipole_and_polarisability": "ωB97M-V without its VV10 term, in PySCF, with all electrons in x2c-TZVPPall and diffuse functions. The polarisability is the electronic part alone, from the dipole in small static fields."}, "checks_against_measurements": ["On 13 measured peak cross sections of main-group molecules (etchants, CO2 and halides of Si, Ga, Ge and Sn), BEB on Hartree–Fock's levels is off by a mean of 1.54 Å² (20.6%), and it misses the limits that were set beforehand (20% in values, 50% in their differences, and 85% of those with the right sign). Its mean signed error is -9.8%, and its largest is 3.71 Å². Its differences between related molecules are 38% off, and 10 of the 11 that are clearly not zero have the right sign. On those 13, BEB on G₀W₀'s levels is off by 22.7%, and misses the limits too. On 7 more (alcohols, oxides of nitrogen and C2H2), which are too few to judge, the two are off by 12.5% and 20.6%, or 16.1% and 19.5% with a rough value for SiMe4.", "The rates, and the cross sections away from the peak, aren't checked.", "On 240 measured photoelectron bands up to 20 eV, of 50 small closed-shell molecules with no metal (matched in order), G₀W₀ is off by a mean of 0.24 eV (1.6%) and at most 1.0 eV, which passes the limit of 3% that was set beforehand. On 58 measured first bands of closed shells, many with heavy atoms, G₀W₀ is off by a mean of 0.15 eV (1.3%) and at most 0.5 eV, which passes the limit of 3% that was set beforehand. Radicals' aren't checked.", "On 16 measured polarisabilities (of hydrides, halides, three metallocenes and OsO4), ωB97M-V is off by a mean of 0.31 Å³ (3.6%), which passes the limit of 6% that was set beforehand, as do its trends. It had no case like this one, so this counts as unchecked."], "vertical_ionisation_energy_eV": {"ωB97M-V": 8.61, "PBE0-D3(BJ)": 8.49, "r²SCAN-D4": 8.42, "B2GP-PLYP-D3(BJ)": 8.57, "CCSD(T)": 8.66}, "Hartree–Fock_orbitals_[binding_eV,kinetic_eV,electrons]": [[9.1, 20.0, 2, "moved to the ionisation energy"], [11.2, 25.5, 2], [13.1, 23.7, 4], [13.3, 26.3, 2], [13.8, 32.0, 2], [14.3, 25.7, 2], [15.1, 26.5, 2], [15.8, 27.9, 2], [16.6, 23.8, 2], [17.5, 25.1, 2], [21.2, 29.2, 2], [24.5, 20.6, 2], [25.8, 35.2, 2], [29.2, 27.4, 2], [30.6, 19.0, 2], [306.0, 435.9, 6]], "BEB_cross_section_Å²": {"10 eV": 0.35, "12 eV": 0.927, "15 eV": 2.41, "20 eV": 5.86, "30 eV": 10.7, "50 eV": 14.5, "70 eV": 15.1, "100 eV": 14.5, "200 eV": 11.2, "500 eV": 6.42, "1000 eV": 3.85}, "its_peak": {"eV": 70, "Å²": 15.1}, "BEB_rate_coefficient_for_Maxwellian_electrons_m³_per_s": {"kT = 2 eV": {"value": 5.2e-16, "with_the_methods'_highest_and_lowest_ionisation_energies": [5e-16, 5.7e-16]}, "kT = 3 eV": {"value": 3.6e-15, "with_the_methods'_highest_and_lowest_ionisation_energies": [3.6e-15, 3.8e-15]}, "kT = 5 eV": {"value": 2.2e-14, "with_the_methods'_highest_and_lowest_ionisation_energies": [2.2e-14, 2.3e-14]}, "kT = 10 eV": {"value": 1.1e-13, "with_the_methods'_highest_and_lowest_ionisation_energies": [1.1e-13, 1.1e-13]}}, "on_G₀W₀'s_levels": {"G₀W₀_levels_[binding_eV,kinetic_eV,electrons,make-up]": [[8.7, 20.6, 2, "78% Se 4p"], [10.8, 26.3, 2, "40% Cl 3p, 26% Se 4p"], [12.3, 24.6, 4, "57% Cl 3p"], [12.6, 27.6, 2, "33% Cl 3p, 31% C 2p"], [12.9, 32.4, 2, "66% C 2p, 27% H 1s"], [13.6, 24.1, 2, "34% Cl 3p, 25% C 2p"], [14.2, 26.9, 2, "57% C 2p, 35% H 1s"], [14.7, 28.4, 2, "69% C 2p, 23% H 1s"], [15.6, 24.4, 2, "56% C 2p, 23% H 1s"], [16.2, 25.2, 2, "63% C 2p, 23% H 1s"], [19.1, 30.9, 2, "26% H 1s, 26% C 2p"], [21.6, 20.3, 2, "41% Se 4s"], [22.8, 36.1, 2, "48% C 2s, 33% H 1s"], [25.2, 29.4, 2, "44% C 2s, 30% Cl 3s"], [26.2, 17.1, 2, "44% Cl 3s, 22% Se 4s"], [280.0, 435.5, 6, "99% C 1s", "DFT's"]], "BEB_cross_section_Å²": {"10 eV": 0.313, "12 eV": 0.937, "15 eV": 2.9, "20 eV": 6.83, "30 eV": 12.2, "50 eV": 16.2, "70 eV": 16.7, "100 eV": 15.9, "200 eV": 12.2, "500 eV": 6.95, "1000 eV": 4.16}, "its_peak": {"eV": 67, "Å²": 16.7}, "BEB_rate_coefficient_for_Maxwellian_electrons_m³_per_s": {"kT = 2 eV": 5.6e-16, "kT = 3 eV": 4.1e-15, "kT = 5 eV": 2.5e-14, "kT = 10 eV": 1.2e-13}, "agreement": "Its first level, at 8.70 eV, is 1% above ωB97M-V's vertical ionisation energy. Its peak is 11% above that on Hartree–Fock's levels, and its rate at kT = 3 eV is 13% above theirs."}, "in_ωB97M-V": {"dipole_moment_D": 2.44, "mean_polarisability_Å³": 12.0}, "atoms_in_ωB97X-D3(BJ)_Å": "Se 0.000 0.000 0.000; C -0.051 1.879 2.187; C 0.513 1.712 0.783; C 0.171 2.875 -0.136; H 0.250 1.057 2.837; H -1.142 1.912 2.157; H 0.304 2.819 2.620; H 1.601 1.581 0.831; H -0.911 2.952 -0.266; H 0.526 3.812 0.303; H 0.628 2.754 -1.119; Cl -2.137 0.313 -0.070", "run_times": ["ωB97X-D3(BJ) relaxations of a neutral species, with its vibrations, and its single points in four functionals and with spin–orbit coupling, and its ions at that structure, its Hartree–Fock orbitals and its dipole in small fields, in PySCF (12 atoms): 1,074 s on 4 vCPUs (AMD EPYC).", "ωB97X-D3(BJ) single points of a neutral and its cation, with the neutral's Hartree–Fock orbitals and G0W0 levels, in PySCF (12 atoms): 67 s on 4 vCPUs (Intel Xeon)."]}